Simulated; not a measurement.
{"material": "amorphous SiO₂/largely crystalline HfO₂ with an oxide layer of 75% Ti and 25% Be", "family": "dipole layers between amorphous silica and largely crystalline hafnia", "design": {"dopant": "Ti", "codopant": "Be", "share": 25}, "added_cations_1e14_per_cm2": {"Be": 1.81, "Ti": 5.44}, "method": "Learned potentials made this structure. NEP89 quenched the two films, and PET-MAD relaxed them, and then, with every mass set to 25 u, melted the middle of the stack at 5000 K, held it at 3200 K for 4.5 ps, cooled it to 1400 K in 9 ps and then to 100 K, and relaxed it. r²SCAN at 500 eV (PAW, Γ point, dipole correction) then relaxed it for up to 12 steps, towards 0.12 eV/Å. Atoms tagged 0 stayed where the potentials put them, and those tagged 2 moved as one body. The undoped stacks' and crystalline oxides' values were calculated beforehand in the DFT code, with the same PAW files. A threshold shift is the vacuum step of a blank, which is the same stack with a layer of HfO₂, less this stack's.", "check_against_measurements": "This method missed its check: for six elements, differences between mean shifts were 0.32 V off, where 0.25 was allowed and predicting no change gives 0.44. That supports a large change's direction, and not its size. The other quantities are unchecked. No measured shift was compared for Be. Measured with Ti alone, in other stacks: about +0.25 V for 1 nm of its oxide (Maeng et al., Applied Physics Letters 96, 082905, 2010).", "limits": "There is no silicon channel, gate metal or fixed charge, and the layer was put at the interface by hand. The potentials have no explicit long-range electrostatics. PET-MAD's energies favour large dipoles more than r²SCAN's do, so it probably exaggerates differences between layers. The slab's free faces can set its gap. The melt's height is fixed by an assumed volume for each oxide, which the added thickness mostly repeats.", "note": "This is one small glass. Its step scatters from glass to glass by 0.6 to 1.2 V, depending on the layer, so only the mean of many is a prediction. A state's shares are as the DFT code divides it among the atoms, and another division would give other shares.", "zero_of_the_shifts": "The blank only adds HfO₂ to HfO₂, which should shift nothing, yet its vacuum step lies 0.26 ± 0.05 V from that of the stack with no layer, for an unknown cause. So the zero of these shifts is unsure by about that much, and those from the blank were mostly more negative than the measured ones. This layer's mean shift is negative from the blank and positive from the stack with no layer, so the calculation doesn't show which way it moves a threshold.", "threshold_shift_of_all_cells_V": {"mean": -0.066, "standard_error": 0.066, "cells": 126, "mean_from_the_stack_with_no_layer": 0.199}, "r2SCAN": {"vacuum_step_hafnia_less_silica_eV": -1.217, "slab_gap_eV": 3.377, "highest_filled_state_shares": {"O": 0.95, "Si": 0.0, "Hf": 0.03, "Be": 0.0, "Ti": 0.02}, "lowest_empty_state_shares": {"O": 0.21, "Si": 0.0, "Hf": 0.03, "Be": 0.0, "Ti": 0.75}, "threshold_shift_V": -0.2, "largest_force_left_eV_per_angstrom": 0.075, "dopants": {"Be": {"effective_coordination_number": 3.28, "oxygen_bond_angstrom": 1.631, "share_of_its_oxygens_on_Si": 0.43, "share_of_its_oxygens_on_Hf": 0.71}, "Ti": {"effective_coordination_number": 4.1, "oxygen_bond_angstrom": 1.85, "share_of_its_oxygens_on_Si": 0.6, "share_of_its_oxygens_on_Hf": 0.36}}, "Si_O_Si_bridges": 39, "oxygens_on_one_Si": 18, "O_O_bonds": 0}, "structure_from_the_learned_potentials": {"cell_angstrom": [10.5, 10.5, 29.0], "elements": "O O O O O O Si O O O O O Si Si O O Si O O Si O O Si Si O O O Si O Si Si O O O O O Si O O O Si O O Si Si Si O Si Si Si Si Si O O Si Si O O O O O Si O O Si O O O O O O O Hf O Hf Hf O Hf Hf Hf O Hf O O O O O O O Hf Hf O Hf Hf O O O O Hf O O O Hf O O O O Hf O O O O O Hf O O O Hf Hf Hf O Hf O O O Hf Hf O O O O O O O O O O Hf Hf O O O Hf O O Be O Ti O O Ti Ti O O O O O O O O O Ti O Be Ti Ti", "tags": "1101110100001111010000111111010101100110101000101111100111111001100000012111212122221221212121112122112121121112211121111222212211221222212111221111111111111111111111", "positions_angstrom": [[8.51, 3.816, 11.675], [7.571, 7.564, 15.464], [5.738, 10.232, 6.477], [5.725, 10.318, 11.645], [3.395, 6.469, 13.881], [4.75, 1.88, 10.326], [6.43, 6.566, 7.705], [9.574, 6.185, 11.334], [1.25, 0.537, 7.59], [0.655, 1.933, 5.47], [3.642, 8.702, 6.915], [6.142, 5.999, 9.227], [5.25, 3.704, 15.051], [5.068, 6.726, 10.25], [10.078, 1.315, 9.259], [6.549, 2.292, 12.04], [0.728, 7.141, 8.106], [2.306, 2.123, 9.462], [9.621, 7.134, 5.56], [8.644, 1.46, 8.445], [10.139, 5.967, 7.864], [3.02, 0.403, 5.797], [4.081, 5.324, 12.932], [8.676, 10.289, 12.628], [7.918, 9.002, 12.0], [8.858, 1.095, 11.671], [0.06, 4.444, 13.114], [3.098, 7.1, 15.352], [0.461, 9.756, 5.364], [6.297, 8.913, 12.194], [0.999, 1.764, 8.627], [4.425, 5.771, 11.408], [2.16, 6.698, 7.454], [0.866, 7.392, 9.695], [6.175, 2.399, 15.126], [4.944, 6.432, 6.991], [1.363, 0.512, 5.974], [7.806, 2.321, 9.576], [9.018, 2.781, 14.868], [7.773, 0.113, 8.218], [3.527, 1.07, 9.68], [8.379, 9.39, 6.048], [2.97, 4.159, 12.841], [7.14, 9.61, 7.105], [4.124, 10.233, 6.855], [3.674, 7.267, 7.626], [4.01, 1.385, 12.79], [10.28, 2.947, 6.455], [0.634, 6.546, 11.042], [8.768, 6.624, 14.973], [2.586, 0.738, 12.263], [7.95, 2.377, 11.205], [1.364, 5.09, 10.861], [0.056, 8.493, 7.511], [9.87, 8.713, 6.058], [5.277, 1.348, 11.773], [1.476, 1.914, 12.133], [1.117, 7.488, 12.31], [8.386, 5.824, 13.613], [4.607, 7.241, 16.026], [7.638, 0.291, 13.762], [9.252, 5.818, 6.508], [8.962, 2.128, 6.993], [5.816, 7.836, 11.114], [9.2, 5.055, 12.441], [9.746, 4.379, 5.864], [3.961, 7.389, 9.221], [6.796, 8.162, 7.769], [7.65, 5.815, 6.913], [4.055, 0.388, 8.348], [0.745, 3.134, 7.77], [2.911, 0.063, 10.793], [5.195, 6.642, 22.105], [8.781, 1.649, 19.945], [5.177, 0.104, 18.006], [8.759, 5.525, 18.325], [5.194, 2.758, 23.579], [6.848, 8.098, 19.399], [3.444, 4.054, 23.209], [1.672, 0.324, 18.292], [1.695, 2.759, 23.581], [6.946, 9.305, 23.206], [10.445, 0.276, 21.82], [6.944, 2.805, 21.624], [8.393, 0.423, 16.294], [5.197, 8.01, 23.576], [5.194, 10.451, 23.631], [2.168, 0.693, 16.189], [3.443, 2.804, 21.624], [1.746, 5.58, 18.357], [3.445, 9.305, 23.206], [10.494, 6.95, 17.836], [6.942, 4.054, 23.208], [10.478, 3.057, 19.585], [5.16, 9.428, 19.653], [1.77, 4.171, 19.852], [3.445, 0.277, 21.817], [5.376, 4.116, 19.231], [8.693, 6.641, 22.106], [10.448, 8.055, 21.62], [1.581, 6.891, 19.95], [8.536, 9.358, 19.454], [10.445, 9.302, 23.208], [1.709, 1.642, 19.92], [3.446, 5.527, 21.819], [1.684, 9.402, 19.806], [5.167, 1.714, 20.004], [1.694, 6.641, 22.104], [0.022, 9.694, 17.938], [8.666, 4.216, 19.877], [6.443, 8.995, 17.535], [8.695, 8.01, 23.577], [8.694, 10.451, 23.635], [7.024, 2.833, 19.455], [3.246, 9.517, 17.828], [5.81, 8.599, 13.722], [10.446, 2.802, 21.626], [8.855, 0.432, 18.193], [10.417, 8.301, 19.473], [3.541, 2.995, 19.511], [10.053, 9.735, 13.259], [5.196, 1.391, 22.106], [3.446, 8.054, 21.622], [1.694, 5.2, 23.632], [5.194, 5.201, 23.633], [5.08, 5.612, 17.921], [1.695, 1.391, 22.108], [8.696, 2.76, 23.581], [6.864, 1.219, 18.211], [3.156, 4.152, 17.729], [8.691, 5.2, 23.634], [6.943, 5.527, 21.819], [3.427, 6.741, 18.232], [6.948, 8.055, 21.621], [1.694, 8.009, 23.575], [6.947, 0.279, 21.818], [1.696, 10.45, 23.634], [3.429, 8.268, 19.548], [10.444, 4.055, 23.21], [2.438, 8.595, 15.222], [5.203, 6.896, 19.956], [8.76, 6.906, 19.9], [8.697, 1.392, 22.109], [10.442, 5.527, 21.82], [3.517, 1.645, 17.984], [0.446, 6.918, 16.266], [6.946, 6.414, 18.091], [0.978, 8.711, 13.634], [2.124, 10.013, 13.174], [3.738, 3.088, 15.163], [9.7, 3.543, 16.335], [2.582, 2.553, 16.356], [10.484, 1.773, 17.955], [9.174, 5.45, 16.101], [5.559, 4.652, 16.303], [1.001, 3.301, 15.935], [8.179, 3.511, 17.572], [5.33, 4.621, 13.697], [4.81, 10.074, 15.959], [1.903, 6.297, 16.181], [10.236, 7.444, 14.968], [1.425, 3.761, 12.14], [0.045, 4.441, 18.046], [3.156, 9.892, 16.036], [7.739, 1.508, 15.059], [5.925, 8.516, 15.583]]}, "structure_after_r2SCAN": {"cell_angstrom": [10.5, 10.5, 29.0], "elements": "O O O O O O Si O O O O O Si Si O O Si O O Si O O Si Si O O O Si O Si Si O O O O O Si O O O Si O O Si Si Si O Si Si Si Si Si O O Si Si O O O O O Si O O Si O O O O O O O Hf O Hf Hf O Hf Hf Hf O Hf O O O O O O O Hf Hf O Hf Hf O O O O Hf O O O Hf O O O O Hf O O O O O Hf O O O Hf Hf Hf O Hf O O O Hf Hf O O O O O O O O O O Hf Hf O O O Hf O O Be O Ti O O Ti Ti O O O O O O O O O Ti O Be Ti Ti", "tags": "1101110100001111010000111111010101100110101000101111100111111001100000012111212122221221212121112122112121121112211121111222212211221222212111221111111111111111111111", "positions_angstrom": [[8.677, 3.8, 11.679], [7.877, 7.545, 15.465], [5.738, 10.232, 6.477], [5.849, 10.352, 11.635], [3.664, 6.509, 13.825], [4.791, 1.897, 10.311], [6.43, 6.566, 7.705], [9.762, 6.161, 11.341], [1.25, 0.537, 7.59], [0.655, 1.933, 5.47], [3.642, 8.702, 6.915], [6.142, 5.999, 9.227], [5.63, 3.716, 14.974], [5.087, 6.743, 10.239], [10.081, 1.297, 9.242], [6.649, 2.327, 11.998], [0.728, 7.141, 8.106], [2.309, 2.1, 9.47], [9.621, 7.134, 5.56], [8.644, 1.46, 8.445], [10.139, 5.967, 7.864], [3.02, 0.403, 5.797], [4.277, 5.307, 12.917], [8.835, 10.249, 12.513], [8.027, 9.01, 11.854], [8.965, 1.097, 11.612], [0.252, 4.436, 13.122], [3.397, 7.103, 15.309], [0.461, 9.756, 5.364], [6.417, 8.928, 12.131], [0.999, 1.764, 8.627], [4.521, 5.729, 11.373], [2.16, 6.698, 7.454], [0.924, 7.397, 9.685], [6.651, 2.486, 14.98], [4.944, 6.432, 6.991], [1.363, 0.512, 5.974], [7.847, 2.36, 9.564], [9.504, 2.568, 14.873], [7.773, 0.113, 8.218], [3.558, 1.078, 9.686], [8.379, 9.39, 6.048], [3.143, 4.155, 12.931], [7.14, 9.61, 7.105], [4.124, 10.233, 6.855], [3.674, 7.267, 7.626], [4.143, 1.396, 12.791], [10.28, 2.947, 6.455], [0.814, 6.532, 11.032], [9.052, 6.579, 14.974], [2.716, 0.743, 12.298], [8.056, 2.392, 11.188], [1.574, 5.094, 10.864], [0.056, 8.493, 7.511], [9.87, 8.713, 6.058], [5.381, 1.378, 11.74], [1.612, 1.92, 12.177], [1.356, 7.466, 12.28], [8.599, 5.806, 13.62], [4.91, 7.226, 15.968], [7.897, 0.228, 13.734], [9.252, 5.818, 6.508], [8.962, 2.128, 6.993], [5.822, 7.875, 11.086], [9.39, 5.029, 12.441], [9.746, 4.379, 5.864], [3.961, 7.389, 9.221], [6.796, 8.162, 7.769], [7.65, 5.815, 6.913], [4.055, 0.388, 8.348], [0.745, 3.134, 7.77], [2.998, 0.067, 10.822], [5.54, 6.529, 22.047], [9.128, 1.544, 19.887], [5.509, 0.03, 18.002], [9.092, 5.451, 18.276], [5.539, 2.645, 23.521], [7.178, 8.008, 19.35], [3.789, 3.941, 23.151], [2.007, 0.242, 18.244], [2.04, 2.646, 23.523], [7.291, 9.192, 23.148], [10.79, 0.162, 21.762], [7.289, 2.691, 21.566], [8.685, 0.237, 16.244], [5.542, 7.897, 23.518], [5.539, 10.338, 23.573], [2.51, 0.65, 16.154], [3.788, 2.69, 21.566], [2.095, 5.496, 18.289], [3.79, 9.192, 23.148], [10.836, 6.892, 17.769], [7.287, 3.941, 23.151], [10.813, 2.967, 19.528], [5.5, 9.334, 19.645], [2.124, 4.072, 19.776], [3.79, 0.163, 21.759], [5.736, 4.014, 19.164], [9.038, 6.528, 22.049], [10.793, 7.942, 21.562], [1.919, 6.788, 19.889], [8.866, 9.259, 19.377], [10.79, 9.189, 23.15], [2.044, 1.544, 19.865], [3.791, 5.414, 21.762], [2.015, 9.31, 19.764], [5.506, 1.602, 19.942], [2.039, 6.527, 22.046], [0.366, 9.618, 17.895], [8.989, 4.122, 19.814], [6.734, 8.918, 17.51], [9.04, 7.896, 23.52], [9.039, 10.338, 23.578], [7.376, 2.74, 19.404], [3.596, 9.459, 17.816], [6.055, 8.583, 13.683], [10.791, 2.689, 21.569], [9.192, 0.338, 18.124], [10.757, 8.211, 19.42], [3.898, 2.917, 19.464], [10.226, 9.638, 13.075], [5.541, 1.278, 22.048], [3.791, 7.941, 21.564], [2.039, 5.087, 23.574], [5.539, 5.087, 23.575], [5.415, 5.536, 17.887], [2.04, 1.278, 22.05], [9.041, 2.647, 23.523], [7.204, 1.148, 18.143], [3.55, 4.105, 17.68], [9.036, 5.087, 23.577], [7.288, 5.414, 21.761], [3.768, 6.674, 18.177], [7.293, 7.942, 21.563], [2.039, 7.896, 23.517], [7.292, 0.166, 21.76], [2.041, 10.337, 23.576], [3.765, 8.187, 19.501], [10.789, 3.941, 23.152], [2.714, 8.582, 15.219], [5.54, 6.788, 19.899], [9.121, 6.806, 19.85], [9.042, 1.279, 22.052], [10.787, 5.414, 21.763], [3.859, 1.587, 17.944], [0.799, 6.916, 16.227], [7.286, 6.333, 18.051], [1.152, 8.682, 13.592], [2.293, 10.027, 13.238], [4.166, 3.007, 15.151], [10.086, 3.464, 16.304], [2.974, 2.498, 16.324], [10.818, 1.705, 17.88], [9.466, 5.379, 16.061], [5.931, 4.66, 16.228], [1.411, 3.3, 15.933], [8.559, 3.387, 17.502], [5.576, 4.639, 13.622], [5.131, 10.055, 15.929], [2.229, 6.255, 16.125], [10.523, 7.409, 14.942], [1.624, 3.768, 12.155], [0.377, 4.38, 18.021], [3.481, 9.864, 15.971], [8.108, 1.419, 15.045], [6.227, 8.498, 15.539]]}, "run_times": ["melt and quench of 2 cells with the learned potential PET-MAD, 64 runs (166 atoms): 2,324 to 5,666 s each on 4 vCPUs (AMD EPYC, Intel Xeon).", "r²SCAN relaxation, 128 runs (166 atoms): 115 to 806 s each on 16 vCPUs (AMD EPYC, Intel Xeon).", "HSE06 single point, 4 runs (166 atoms): 637 to 804 s each on 16 vCPUs (AMD EPYC, Intel Xeon)."]}